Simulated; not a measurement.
{"formula": "Ca2Ir2Zn3", "space_group": "C2/m", "property": "relaxed structure and formation energy", "method": {"name": "r²SCAN", "program": "our DFT code", "known_error": "On alloys and other crystals with few anions or none in our tests, it missed measured formation enthalpies by 0.05 eV per atom and volumes by 1.5% on average. Its competing phases and elements may have used any of our builds. Put on one zero, their energies agreed within 0.13 meV per atom in nine of ten, but about one magnetic run in fifty ended in another state."}, "notes": ["A learned potential took the relaxation's first steps, and DFT finished it. No distortion of lower symmetry was looked for, except any that an order of spins or orbitals brings, so the crystal may be unstable against one.", "The values with spin–orbit coupling rest on a further run, with no atom moved. All the others leave it out. In our tests on six compounds, our DFT code and VASP differed by 0.01 eV per atom on average in the coupling's effect on the formation energy.", "The hull is built from a list of measured and predicted phases of these elements, in the same method. Most of those were relaxed by a learned potential and then loosely by DFT, which in a few left the potential's cell as it was.", "In our tests the cohesive energies of 22 transition metals missed by 0.4 eV per atom on average, and a compound carries its elements' errors in proportion.", "The states at the Fermi level are averaged over about 0.1 eV.", "A label such as Zn1 counts that element's sites, in the structure's order.", "The formation energy is relative to fcc Ca, fcc Ir and hcp Zn.", "Our list of phases has no other structure of this formula, so none was compared."], "structure": {"cell": {"a": 10.32, "b": 4.189, "c": 7.008, "beta": 116.66}, "sites": [["Ca", "4i", 0.3564, 0, 0.2259], ["Ir", "4i", 0.3714, 0, 0.8035], ["Zn", "2a", 0, 0, 0], ["Zn", "4i", 0.1566, 0, 0.4309]], "relaxed_in": "r²SCAN", "before_relaxation": {"source": "a calculated one from the Open Quantum Materials Database", "space_group": "C2/m", "cell": {"a": 10.305, "b": 4.229, "c": 6.986, "beta": 115.89}, "sites": [["Ca", "4i", 0.3549, 0, 0.2261], ["Ir", "4i", 0.3707, 0, 0.8021], ["Zn", "2a", 0, 0, 0], ["Zn", "4i", 0.1503, 0, 0.4341]]}}, "values": {"formation_energy_eV_per_atom": -0.431, "energy_above_hull_meV_per_atom": 46, "cohesive_energy_eV_per_atom": 3.69, "band_gap_eV": 0.0, "states_at_fermi_level_per_eV_per_atom": 0.45, "unenhanced_sommerfeld_coefficient_mJ_per_K2_per_mol_of_atoms": 1.05, "density_g_per_cm3": 8.1, "volume_Å3_per_atom": 19.34, "magnetic_order": "none", "formation_energy_with_spin_orbit_eV_per_atom": -0.419, "band_gap_with_spin_orbit_eV": 0.0, "states_at_fermi_level_with_spin_orbit_per_eV_per_atom": 0.45, "dimensions_of_bonding": 3, "is_polar": false, "nearest_neighbours_Å": {"Ir–Zn": 2.53, "Ca–Ir": 2.91}, "neighbours": {"Ca": "4 Ir (1 at 2.91, 1 at 3.03 and 2 at 3.09 Å), 8 Zn at 3.00 to 3.47 Å and 3 Ca (2 at 3.60 and 1 at 3.65 Å)", "Ir": "5 Zn (2 at 2.53, 1 at 2.56 and 2 at 2.60 Å), 1 Ir at 2.84 Å and 4 Ca (1 at 2.91, 1 at 3.03 and 2 at 3.09 Å)", "Zn1": "4 Ir at 2.53 Å, 2 Zn at 2.71 Å and 6 Ca (2 at 3.29 and 4 at 3.35 Å) [distorted icosahedron]", "Zn2": "3 Ir (1 at 2.56 and 2 at 2.60 Å), 3 Zn at 2.71 Å and 5 Ca (1 at 3.00, 2 at 3.24 and 2 at 3.47 Å)"}, "lowest_mixture_of_other_formulas": [{"formula": "CaIrZn2", "space_group": "Pnma", "share_of_atoms": 0.571, "formation_energy_eV_per_atom": -0.457, "structure_is_by_analogy": true}, {"formula": "Ca2IrZn3", "space_group": "P6_3/mmc", "share_of_atoms": 0.214, "formation_energy_eV_per_atom": -0.436, "structure_is_from": "Alexandria"}, {"formula": "Ca2Ir3Zn", "space_group": "Pmna", "share_of_atoms": 0.214, "formation_energy_eV_per_atom": -0.571, "structure_is_from": "our own calculations"}], "energy_above_that_mixture_meV_per_atom": 46}, "notes_on_the_results": {"notes": ["The relaxed crystal is itself among the listed phases, one from OQMD.", "No lower state came from starting with parallel or opposed spins."]}, "run_times": {"relaxation_and_ground_state": ["The learned potential PET-MAD, first guess at the structure, which DFT may not use (7 atoms): 11 s on 4 vCPUs (AMD EPYC).", "Our DFT code, r²SCAN single point, 8 runs (7 atoms): from 9 s (240 k-points, light settings) to 23 s (240 k-points, spin-polarised, light settings) on 4 vCPUs (AMD EPYC), summing to 2.0 min.", "Our DFT code, r²SCAN single point, 5 runs: from 8 s (7 atoms, 672 k-points) to 18 s (14 atoms, 120 k-points, spin-polarised, light settings) on 16 vCPUs (AMD EPYC), summing to 55 s.", "Our DFT code, r²SCAN relaxation (7 atoms, 288 k-points, 6 steps): 12 s on 16 vCPUs (AMD EPYC).", "Our DFT code, r²SCAN single point with band energies (7 atoms, 360 k-points, bands at 418 k-points): 12 s on 16 vCPUs (AMD EPYC).", "Our DFT code, r²SCAN single point with density of states (7 atoms, 144 k-points, 1,152-point k-mesh for the density of states): 9 s on 16 vCPUs (AMD EPYC).", "Our DFT code, r²SCAN+SOC single point with density of states (7 atoms, 144 k-points, 1,152-point k-mesh for the density of states): 33 s on 16 vCPUs (AMD EPYC).", "Together these used 41 vCPU-minutes."]}}